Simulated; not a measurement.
{"material": "amorphous Ta₈₄Si₁₆ oxide", "family": "optical oxide films and glasses", "design": {"base": "Ta", "second": "Si", "second_percent": 16, "third": null, "third_percent": 0, "fourth": null, "fourth_percent": 0}, "nominal_atomic_percent": {"O": 70.76, "Si": 4.68, "Ta": 24.56}, "method": "One cell of this glass, which learned potentials quenched from the melt and DFT then relaxed. One cell's values scatter about the glass's. Springs kept the hot anions from pairing. So fast a quench leaves more disorder than a real glass has, and the composition may really crystallise or unmix. VASP then calculated the cells in r²SCAN+rVV10 at one k-point, without spin. A learned potential proposes how the ions follow a strain or a field, and directions in which it slides are pinned. That can leave one cell's modulus a fifth too high. The moduli are Voigt's averages, an upper bound. Neighbours are counted within 1.32 times the cation's usual distance to its three nearest anions, and their means are over the cations. The mean bond length averages each kind of bond's median. The formation energy is from the elements' crystals and molecules, with no correction. The electrons' responses are plain r²SCAN's. The spectrum is of independent electrons on a finer mesh, with the empty bands raised by HSE06's shift. Tauc's line is fitted where α is 30,000 to 200,000 per cm, and no gap is given where it ends well below the cells' lowest transitions. The index is at 633 nm, from ε∞ in a finite field, with that spectrum's dispersion.", "check_against_measurements": {"summary": "Against measurements on dense films and bulk glasses of oxides and oxynitrides, this method's mean error, and its root-mean-square error in a change, were: density 1% low and 5% (45 cases); Young's modulus 18% low and 21% (29 cases); index 1% high and 3% (34 cases); dielectric constant κ 3% low and 37% (76 cases); Tauc gap 13% low and 23% (31 cases, and 1 with no value). Over amorphous materials of all sorts, they were 1% high and 2% for 50 bond lengths, and 1% high and 13% for 53 coordination numbers. No formation energy or thermal conductivity was compared.", "properties": {"density": {"bar": "met", "least_change_taken_as_resolved": "12%"}, "Young's modulus": {"bar": "missed, with an error in a change of 21% (23% among films), against a bar of 11% and 64% for predicting no change", "least_change_taken_as_resolved": "26%"}, "refractive index": {"bar": "missed, with an error in a change of 4.1% among films, against a bar of 3.5% and 19% for predicting no change", "least_change_taken_as_resolved": "7%"}, "dielectric constant κ": {"bar": "missed, with an error in a change of 37% (45% among films), against a bar of 15% and 90% for predicting no change", "least_change_taken_as_resolved": "57%"}, "Tauc gap": {"bar": "missed, with an error in a change of 23%, against a bar of 9% and 39% for predicting no change", "least_change_taken_as_resolved": "26%"}, "mean bond length": {"bar": "missed, with an error in a change of 2.7% among films, against a bar of 2% and 22% for predicting no change", "least_change_taken_as_resolved": "4%"}, "mean coordination number": {"bar": "missed, with an error in a change of 13% (15% among films), against a bar of 10% and 69% for predicting no change", "least_change_taken_as_resolved": "17%"}}}, "atoms_in_the_cell": {"O": 68, "Si": 4, "Ta": 24}, "density_g_per_cm3": 7.013, "youngs_modulus_gpa": 93.267, "mean_coordination": 5.25, "mean_bond_length_angstrom": 1.908, "formation_energy_ev_per_atom": -3.022, "bulk_modulus_gpa": 62.669, "shear_modulus_gpa": 37.249, "failures": [], "structure_from_the_learned_potential": {"cubic_cell_side_angstrom": 10.999, "positions_angstrom": {"O": [[7.307, 9.111, 1.538], [6.232, 6.378, 7.022], [1.014, 6.149, 8.466], [7.341, 2.825, 8.846], [8.163, 6.748, 5.258], [0.292, 8.047, 5.08], [10.267, 4.285, 9.477], [5.536, 10.81, 6.987], [6.661, 1.481, 4.837], [0.276, 5.244, 5.978], [1.257, 2.678, 10.167], [9.58, 3.19, 6.462], [2.41, 0.741, 3.424], [5.901, 9.648, 4.702], [6.546, 4.121, 4.157], [4.109, 1.483, 0.031], [8.791, 7.286, 0.11], [9.532, 1.196, 0.215], [2.014, 3.692, 7.981], [4.104, 6.075, 8.824], [10.334, 2.227, 3.833], [4.262, 5.257, 1.566], [9.42, 4.689, 4.043], [4.229, 8.336, 7.582], [2.528, 6.487, 6.284], [2.662, 0.7, 7.175], [8.289, 0.7, 2.292], [4.606, 2.243, 8.466], [5.794, 10.424, 0.295], [0.877, 4.597, 3.374], [4.036, 1.935, 5.458], [3.97, 9.031, 3.108], [2.428, 5.153, 10.726], [0.927, 1.066, 1.166], [8.089, 0.149, 7.167], [1.052, 10.735, 9.52], [10.004, 9.817, 8.331], [0.495, 10.653, 5.353], [9.506, 9.79, 0.594], [10.687, 10.676, 2.985], [1.433, 2.476, 5.583], [6.87, 1.682, 0.242], [4.679, 1.876, 2.65], [3.486, 7.649, 0.237], [5.399, 4.228, 10.497], [8.363, 5.197, 7.938], [10.226, 3.287, 1.447], [1.38, 8.775, 7.673], [8.577, 9.891, 4.899], [3.955, 10.39, 9.4], [0.307, 8.289, 10.078], [6.519, 6.823, 3.007], [7.85, 10.546, 9.692], [3.207, 10.409, 1.003], [9.696, 8.115, 2.771], [9.935, 7.285, 7.29], [1.034, 8.842, 1.673], [2.471, 3.205, 1.782], [10.08, 1.796, 8.668], [7.669, 8.638, 7.844], [8.401, 5.608, 2.039], [0.008, 6.186, 1.093], [4.596, 7.43, 5.167], [4.314, 4.404, 6.688], [3.379, 9.912, 5.488], [2.47, 6.77, 2.75], [3.879, 4.183, 4.062], [5.984, 6.852, 0.035]], "Si": [[0.453, 9.351, 8.866], [4.334, 10.834, 10.896], [4.452, 8.923, 4.631], [8.421, 10.024, 8.298]], "Ta": [[2.793, 8.369, 1.797], [5.204, 2.676, 4.163], [10.314, 4.911, 2.223], [3.455, 2.852, 7.142], [10.192, 9.289, 4.144], [10.071, 1.297, 2.21], [4.363, 6.487, 6.904], [2.005, 0.593, 5.299], [0.793, 7.062, 6.696], [7.03, 10.846, 5.623], [2.864, 4.872, 2.703], [10.881, 3.648, 5.14], [10.395, 8.186, 0.743], [9.055, 3.438, 8.284], [0.111, 1.26, 10.134], [7.632, 5.59, 3.867], [2.758, 1.378, 1.682], [5.826, 2.55, 9.997], [4.271, 5.931, 10.672], [1.184, 4.597, 9.435], [7.716, 10.833, 0.582], [3.923, 10.145, 7.54], [8.104, 6.888, 7.151], [7.297, 7.3, 1.251]]}}, "structure_relaxed_by_dft": {"cubic_cell_side_angstrom": 10.949, "positions_angstrom": {"O": [[7.283, 9.09, 1.529], [6.252, 6.318, 6.872], [1.019, 6.135, 8.446], [7.296, 2.834, 8.789], [8.241, 6.774, 5.221], [0.332, 7.967, 5.015], [10.202, 4.264, 9.478], [5.507, 10.73, 6.961], [6.613, 1.463, 4.794], [0.27, 5.23, 5.979], [1.264, 2.689, 10.165], [9.535, 3.153, 6.421], [2.369, 0.735, 3.416], [5.882, 9.565, 4.685], [6.494, 4.124, 4.187], [4.06, 1.481, 0.017], [8.758, 7.241, 0.074], [9.451, 1.207, 0.216], [2.007, 3.696, 7.995], [4.126, 6.027, 8.761], [10.35, 2.215, 3.82], [4.291, 5.257, 1.575], [9.383, 4.659, 4.034], [4.257, 8.246, 7.51], [2.53, 6.415, 6.258], [2.639, 0.674, 7.163], [8.221, 0.722, 2.305], [4.563, 2.188, 8.42], [5.746, 10.395, 0.334], [0.872, 4.584, 3.38], [3.995, 1.879, 5.418], [3.962, 9.008, 3.071], [2.426, 5.166, 10.74], [0.893, 1.058, 1.174], [8.077, 0.211, 7.122], [1.09, 10.708, 9.495], [9.974, 9.804, 8.33], [0.469, 10.559, 5.326], [9.464, 9.759, 0.563], [10.587, 10.606, 2.975], [1.452, 2.461, 5.627], [6.821, 1.705, 0.253], [4.627, 1.867, 2.629], [3.468, 7.649, 0.21], [5.344, 4.213, 10.441], [8.368, 5.2, 7.892], [10.164, 3.269, 1.439], [1.429, 8.774, 7.625], [8.544, 9.793, 4.895], [3.929, 10.285, 9.372], [0.361, 8.258, 10.028], [6.505, 6.829, 3.016], [7.779, 10.536, 9.638], [3.152, 10.371, 1.002], [9.601, 8.013, 2.719], [9.926, 7.324, 7.288], [0.986, 8.816, 1.724], [2.437, 3.212, 1.746], [10.061, 1.793, 8.624], [7.631, 8.655, 7.77], [8.343, 5.562, 2.036], [0.024, 6.143, 1.042], [4.538, 7.34, 5.095], [4.311, 4.317, 6.62], [3.346, 9.835, 5.46], [2.455, 6.765, 2.731], [3.809, 4.153, 4.047], [5.971, 6.84, 0.035]], "Si": [[0.489, 9.334, 8.825], [4.29, 10.78, 10.847], [4.432, 8.85, 4.595], [8.391, 10.031, 8.254]], "Ta": [[2.765, 8.366, 1.771], [5.164, 2.67, 4.158], [10.263, 4.896, 2.21], [3.379, 2.79, 7.109], [10.13, 9.194, 4.105], [10.018, 1.297, 2.2], [4.368, 6.372, 6.836], [1.987, 0.547, 5.283], [0.807, 7.032, 6.657], [6.99, 10.787, 5.604], [2.845, 4.875, 2.67], [10.849, 3.627, 5.126], [10.35, 8.148, 0.717], [9.015, 3.425, 8.244], [0.118, 1.263, 10.112], [7.604, 5.582, 3.883], [2.751, 1.391, 1.679], [5.774, 2.538, 9.935], [4.269, 5.924, 10.63], [1.166, 4.607, 9.451], [7.669, 10.821, 0.583], [3.887, 10.037, 7.507], [8.097, 6.896, 7.112], [7.287, 7.278, 1.261]]}}, "run_times": ["melt and quench on the learned potential PET-MAD-S 1.6, 6 runs (96 to 99 atoms): 4,028 to 7,555 s each on 4 vCPUs (AMD EPYC, Intel Xeon).", "r²SCAN+rVV10 relaxation in VASP, 6 runs (96 to 99 atoms): 290 to 2,237 s each on 16 vCPUs (AMD EPYC, Intel Xeon).", "r²SCAN response to a field in VASP, 4 runs (96 to 99 atoms): 1,345 to 3,105 s each on 16 vCPUs (AMD EPYC, Intel Xeon).", "r²SCAN response to a field in VASP (again, by damped steps, as the Born charges had missed their sum rule), 3 runs (96 to 99 atoms): 4,048 to 5,493 s each on 16 vCPUs (AMD EPYC).", "r²SCAN+rVV10 force constants in VASP, 4 runs (96 to 99 atoms): 587 to 906 s each on 16 vCPUs (AMD EPYC, Intel Xeon).", "r²SCAN+rVV10 elastic constants in VASP, 5 runs (96 to 99 atoms): 754 to 1,738 s each on 16 vCPUs (AMD EPYC, Intel Xeon).", "HSE06 levels in VASP, 4 runs (96 to 99 atoms): 194 to 277 s each on 16 vCPUs (AMD EPYC, Intel Xeon).", "r²SCAN optical spectrum in VASP, 4 runs (96 to 99 atoms): 544 to 1,237 s each on 16 vCPUs (AMD EPYC, Intel Xeon).", "r²SCAN+rVV10 elastic constants in VASP, with no result: 1,776 s on 16 vCPUs (AMD EPYC)."]}